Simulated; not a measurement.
{"formula": "AgPSe", "space_group": "Pnma", "property": "plasma frequency and Fermi velocity", "method": {"name": "r²SCAN", "program": "The DFT code and BoltzTraP2 26.3.1", "known_error": "In our tests on 28 metals, its plasma frequencies missed the measured ones by 13% in the median and were mostly too high, most of all in the magnets Fe and FeSn, at 1.7 and 2.6 times the measured."}, "notes": ["BoltzTraP2 interpolated the bands from 6328 irreducible k-points. The sums over the Fermi surface are at 300 K, without spin–orbit coupling. The plasma frequency is Drude's, unscreened. All electrons are taken to have one mean free path λ, which isn't calculated. Correlations that make electrons heavier are left out.", "The remaining notes are on the crystal's structure and ground state.", "r²SCAN puts Cu's and Ag's filled d levels too high, so such a compound's gap is typically 0.6 to 1.1 eV too narrow, and can close."], "caution": "Some of these results are doubtful; see the notes after them.", "values": {"plasma_frequency_eV": 1.16, "rms_fermi_velocity_1e5_m_per_s": 2.88, "resistivity_times_mean_free_path_1e-16_ohm_m2": 117, "lowest_plasma_frequency_eV": 0.48, "highest_plasma_frequency_eV": 1.88, "resistivity_times_mean_free_path_along_best_axis_1e-16_ohm_m2": 48.1, "resistivity_times_mean_free_path_along_worst_axis_1e-16_ohm_m2": 439}, "structure": {"cell": {"a": 12.416, "b": 3.653, "c": 6.034}, "sites": [["Ag", "4c", 0.1395, 0.25, 0.0974], ["P", "4c", 0.003, 0.25, 0.38], ["Se", "4c", 0.3391, 0.25, 0.274]], "relaxed_in": "r²SCAN", "starting_structure": "a calculated one from the Alexandria database"}, "ground_state": {"method": "r²SCAN", "program": "dft", "energy_above_hull_meV_per_atom": 62, "magnetic_order": "none"}, "notes_on_the_results": {"notes": ["The plasma frequency is 1.88 eV along b, 0.54 along a and 0.48 along c, with a root mean square of 1.16.", "The resistivity times λ is 48.1 × 10⁻¹⁶ Ω m² along b, 388 along a and 439 along c, with a harmonic mean of 117.", "Its free electrons move almost only along one direction. Such a metal often opens a gap by a Peierls distortion, which needs a larger cell or less symmetry than the relaxation allows.", "In this method it has few carriers, whose number rests on a slight overlap of the bands, so these figures are only rough."]}, "run_times": {"this_property": ["r²SCAN single point with band energies, 17 runs (12 atoms, 160 k-points): from 10 s (bands at 64 k-points) to 56 s (bands at 1,179 k-points) on 16 vCPUs, summing to 9.4 min.", "BoltzTraP2, band interpolation and Boltzmann transport, 5 runs (12 atoms, 4 bands): from 3 s (64 irreducible k-points) to 38 s (2,358 irreducible k-points) on 4 vCPUs (Intel Xeon), summing to 55 s.", "BoltzTraP2, band interpolation and Boltzmann transport (12 atoms, 4 bands, 6,328 irreducible k-points): 1.7 min on 32 vCPUs (AMD EPYC).", "Together these used 3.5 vCPU-hours."]}}